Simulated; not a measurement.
{"formula": "C4H4Br2O2", "space_group": "Pbca", "property": "electric field gradients and quadrupole couplings", "method": {"name": "r²SCAN+rVV10", "program": "dft", "known_error": "In our tests on 74 crystals, 83 quadrupole couplings of various elements lay typically 10% from the measured ones, and within 25% four times in five, though small ones can be far off."}, "notes": ["The gradients are for atoms at rest. Vzz is the tensor's principal value of largest size. A coupling is the size of eQVzz/h, for the isotope's tabulated quadrupole moment Q (Stone, IAEA, INDC(NDS)-0833, 2021). A site's number counts its element's sites in the structure's order.", "Our tests had no ²H. Where water or a CH₃, NH₃ or NH₄ group turns, a measured coupling is an average, and can be far smaller."], "caution": "The crystal's structure or ground state is in some doubt; see the notes after the results.", "values": {"sites": {"C1": {"Vzz_1e21_V_per_m2": 4.24, "asymmetry": 0.18}, "C2": {"Vzz_1e21_V_per_m2": 4.95, "asymmetry": 0.06}, "H1": {"Vzz_1e21_V_per_m2": 2.7, "asymmetry": 0.06, "isotope": "2H", "quadrupole_coupling_size_MHz": 0.186, "highest_NQR_line_MHz": 0.143}, "H2": {"Vzz_1e21_V_per_m2": 2.67, "asymmetry": 0.06, "isotope": "2H", "quadrupole_coupling_size_MHz": 0.185, "highest_NQR_line_MHz": 0.141}, "O": {"Vzz_1e21_V_per_m2": -18.4, "asymmetry": 0.44, "isotope": "17O", "quadrupole_coupling_size_MHz": 11.4, "highest_NQR_line_MHz": 3.3}, "Br": {"Vzz_1e21_V_per_m2": 76.4, "asymmetry": 0.02, "Vzz_axis": "towards a neighbouring C", "isotope": "79Br", "quadrupole_coupling_size_MHz": 570, "highest_NQR_line_MHz": 285}}}, "structure": {"cell": {"a": 5.365, "b": 17.079, "c": 6.691}, "sites": [["C", "8c", 0.0574, 0.1114, 0.4717], ["C", "8c", 0.1017, 0.0288, 0.5365], ["H", "8c", 0.0286, 0.1142, 0.3107], ["H", "8c", 0.1082, 0.6344, 0.9534], ["O", "8c", 0.2263, 0.5056, 0.6363], ["Br", "8c", 0.1658, 0.6796, 0.5364]], "relaxed_in": "r²SCAN+rVV10", "starting_structure": "a measured one from the Crystallography Open Database"}, "ground_state": {"method": "r²SCAN+rVV10", "program": "dft", "energy_above_hull_meV_per_atom": 279, "magnetic_order": "none"}, "notes_on_the_results": {"notes": ["Among the atoms of Br, Vzz lies along 4 different directions.", "By Löwdin's projections, Br's p orbital along the axis of Vzz holds 1.20 electrons, and the two across it 1.95 each on average. These counts move charge from anions to cations, so they compare only between sites with like neighbours, and to about 0.03 electron. In our tests such counts followed large changes of a gradient, but not always those of about 10%.", "The remaining notes are on the crystal's structure and ground state.", "Its volume ends 8% smaller than in the measured structure from which it began. The calculation leaves out thermal and zero-point expansion.", "In our tests on crystals of molecules, so narrow a gap in r²SCAN+rVV10 was typically 25 to 40% narrower than HSE06's, which may itself be too narrow."]}, "run_times": {"this_property": ["r²SCAN+rVV10 single point with electric field gradients (48 atoms, 72 k-points): 12 s on 16 vCPUs (AMD EPYC).", "r²SCAN+rVV10 single point (48 atoms, 72 k-points): 19 s on 16 vCPUs (AMD EPYC).", "Together these used 8.3 vCPU-minutes."]}}